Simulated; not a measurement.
{"formula": "Ni2Pt3Zn4", "space_group": "C2/m", "property": "orbital make-up of the electronic states", "method": {"name": "r²SCAN, with Löwdin's projections of the states", "program": "our DFT code", "known_error": "In our tests on 61 crystals, our DFT code and VASP agreed within 0.05 eV on a centre and 1 point on a share nine times in ten, but another choice of orbitals often changes a share by 10 to 60% of itself, and typically moves a centre by 0.1 eV, or by 0.3 for an early metal's d and 0.7 for a metal's p."}, "notes": ["Our DFT code projects the states on free atoms' orbitals, made orthogonal by Löwdin's method, and our own script averages over energy, so counts and shares are approximate.", "A shell's centre is the mean energy of the middle 80% of its filled states, over all its element's atoms, and its marks are the means around their 10% and 90% points. Its count includes its share of the bonds, so a formally empty shell has one too.", "In our tests against measurement (in arXiv:1505.05245 and arXiv:2007.11150), r²SCAN put the d states of Zn and Cd 1.6 to 3.2 eV too high.", "Energies are from the Fermi level, and states are counted down to −12 eV, or −17 for Zn 3d. A shell may have gaps between its marks, so its centre is a mean and needn't be a level. Weight in a distant band can pull a mark far out, and the centre too.", "Densities of states are of both spins, and are converged to about 5%, except beside narrow peaks and in dips. Those at the Fermi level are averaged over about 0.1 eV, so beside a steep edge they take in its tail.", "The rest of the states lies in shells that aren't named, such as most elements' outer s, or in no orbital, as between the atoms. Most metals' empty p shells aren't projected on, so their neighbours' counts and shares take in part of that weight.", "These states are calculated without spin–orbit coupling, which would split Pt 5d."], "caution": "The crystal's structure or ground state is in some doubt; see the notes after the results.", "structure": {"cell": {"a": 8.237, "b": 3.82, "c": 7.923, "beta": 105.36}, "sites": [["Ni", "4i", 0.3334, 0, 0.7803], ["Pt", "2a", 0, 0, 0], ["Pt", "4i", 0.3305, 0, 0.4266], ["Zn", "4i", 0.0058, 0, 0.3315], ["Zn", "4i", 0.3338, 0, 0.1054]], "relaxed_in": "r²SCAN", "starting_structure": "a calculated one from the Alexandria database"}, "values": {"filled_shells": {"Ni 3d": {"electrons_per_atom": 9.0, "centre_eV": -1.47, "lower_mark_eV": -3.5, "upper_mark_eV": -0.7}, "Pt 5d": {"electrons_per_atom": 9.3, "centre_eV": -3.51, "lower_mark_eV": -6.1, "upper_mark_eV": -1.2}, "Zn 3d": {"electrons_per_atom": 10.0, "centre_eV": -7.46, "lower_mark_eV": -7.9, "upper_mark_eV": -6.5}}, "states_at_the_fermi_level_per_eV_per_atom": 0.42, "mean_states_per_eV_per_atom_in_ranges_from_the_fermi_level": {"−1.5 to 0 eV": 1.24, "−0.3 to 0 eV": 0.4, "0 to 0.3 eV": 0.48, "0 to 1.5 eV": 0.33}, "shares_at_the_fermi_level_percent": {"Ni 3d": 38, "Pt 5d": 25, "Zn 3d": 1, "the rest": 36}, "states_at_the_fermi_level_per_eV_per_atom_of_its_element": {"Ni 3d": 0.71, "Pt 5d": 0.31, "Zn 3d": 0.011}}, "ground_state": {"method": "r²SCAN", "program": "our DFT code", "energy_above_hull_meV_per_atom": 88, "magnetic_order": "antiferromagnetic", "kind_of_order_is_decided_in_this_method": false}, "notes_on_the_results": {"notes": ["Within 1.5 eV of the Fermi level the density of states, per eV and atom and averaged over about 0.1 eV, is highest (2.34) at −1.10 eV. It stays above half of that from −1.43 to −0.68 eV. Within 1.5 eV of the Fermi level it is lowest (0.25) at +1.20 eV.", "The remaining notes are on the crystal's structure and ground state.", "The magnetic order is undecided, since the lowest states are too close to rank with confidence. DFT often gives a metal weak moments that the real one lacks, so this one's may not be real."]}, "run_times": {"this_property": ["Our DFT code, r²SCAN single point with density of states (18 atoms, 500 k-points, 2,916-point k-mesh for the density of states, spin-polarised): 3.8 min on 16 vCPUs (AMD EPYC)."]}}